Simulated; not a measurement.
{"formula": "LaHfPt2Al", "space_group": "I-4m2", "property": "relaxed structure and formation energy", "method": {"name": "r²SCAN", "program": "dft", "known_error": "On alloys and other crystals with few anions or none in our tests, it missed measured formation enthalpies by 0.05 eV per atom and volumes by 1.5% on average. Its competing phases and elements may have used any of our builds. Put on one zero, their energies agreed within 0.13 meV per atom in nine of ten, but about one magnetic run in fifty ended in another state."}, "notes": ["A learned potential took the relaxation's first steps, and DFT finished it. No distortion of lower symmetry was looked for, except any that an order of spins or orbitals brings, so the crystal may be unstable against one.", "The values with spin–orbit coupling rest on a further run, with no atom moved. All the others leave it out.", "The hull is built from a list of measured and predicted phases of these elements, in the same method. Most of those were relaxed by a learned potential and then loosely by DFT, which in a few left the potential's cell as it was.", "In our tests the cohesive energies of 22 transition metals missed by 0.4 eV per atom on average, and a compound carries its elements' errors in proportion.", "The states at the Fermi level are averaged over about 0.1 eV.", "The formation energy is relative to double hcp La, hcp Hf, fcc Pt and fcc Al.", "Our list of phases has no other structure of this formula, so none was compared."], "values": {"formation_energy_eV_per_atom": -1.121, "energy_above_hull_meV_per_atom": 59, "cohesive_energy_eV_per_atom": 6.17, "band_gap_eV": 0.0, "states_at_fermi_level_per_eV_per_atom": 0.74, "unenhanced_sommerfeld_coefficient_mJ_per_K2_per_mol_of_atoms": 1.73, "density_g_per_cm3": 11.45, "volume_Å3_per_atom": 21.3, "magnetic_order": "none", "formation_energy_with_spin_orbit_eV_per_atom": -1.119, "band_gap_with_spin_orbit_eV": 0.0, "states_at_fermi_level_with_spin_orbit_per_eV_per_atom": 0.81, "dimensions_of_bonding": 3, "is_polar": false, "nearest_neighbours_Å": {"Hf–Pt": 2.65, "Pt–Al": 2.65, "La–Pt": 3.3}, "neighbours": {"La": "8 Pt at 3.30 Å, 4 Hf at 3.63 Å and 4 Al at 3.63 Å", "Hf": "4 Pt at 2.65 Å, 4 Al at 3.01 Å and 4 La at 3.63 Å [distorted cuboctahedron]", "Pt": "2 Hf at 2.65 Å, 2 Al at 2.65 Å, 1 Pt at 2.71 Å and 4 La at 3.30 Å", "Al": "4 Pt at 2.65 Å, 4 Hf at 3.01 Å and 4 La at 3.63 Å [distorted cuboctahedron]"}, "lowest_mixture_of_other_formulas": [{"formula": "HfPtAl", "space_group": "P-62c", "share_of_atoms": 0.6, "formation_energy_eV_per_atom": -1.118, "structure_is_from": "the Materials Project"}, {"formula": "LaPt", "space_group": "Cmcm", "share_of_atoms": 0.4, "formation_energy_eV_per_atom": -1.273, "structure_is_from": "the Materials Project"}], "energy_above_that_mixture_meV_per_atom": 59}, "structure": {"cell": {"a": 4.252, "c": 11.783}, "sites": [["La", "2a", 0, 0, 0], ["Hf", "2c", 0, 0.5, 0.25], ["Pt", "4e", 0, 0, 0.3849], ["Al", "2d", 0, 0.5, 0.75]], "relaxed_in": "r²SCAN", "before_relaxation": {"source": "a calculated one from the Alexandria database", "space_group": "I-4m2", "cell": {"a": 4.259, "c": 11.853}, "sites": [["La", "2a", 0, 0, 0], ["Hf", "2c", 0, 0.5, 0.25], ["Pt", "4e", 0, 0, 0.385], ["Al", "2d", 0, 0.5, 0.75]]}}, "notes_on_the_results": {"notes": ["No lower state came from starting with parallel or opposed spins."]}, "run_times": {"relaxation_and_ground_state": ["The learned potential PET-MAD, first guess at the structure, which DFT may not use (5 atoms): 11 s on 4 vCPUs (AMD EPYC).", "r²SCAN single point, 13 runs: from 8 s (5 atoms, 288 k-points, light settings) to 32 s (5 atoms, 288 k-points, spin-polarised, light settings) on 4 vCPUs, summing to 3.4 min.", "r²SCAN single point, 2 runs (10 atoms, 144 k-points, spin-polarised, light settings): 12 to 15 s each on 16 vCPUs (AMD EPYC).", "r²SCAN relaxation (5 atoms, 400 k-points, 5 steps): 14 s on 4 vCPUs (AMD EPYC).", "r²SCAN single point with band energies (5 atoms, 400 k-points, bands at 184 k-points): 20 s on 4 vCPUs (AMD EPYC).", "r²SCAN single point with density of states (5 atoms, 243 k-points, 1,944-point k-mesh for the density of states): 15 s on 4 vCPUs (AMD EPYC).", "r²SCAN+SOC single point with density of states (5 atoms, 243 k-points, 1,944-point k-mesh for the density of states): 18 s on 16 vCPUs (AMD EPYC).", "Together these used 30 vCPU-minutes."]}}